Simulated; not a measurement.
{"formula": "Gd3Cu3Sb4", "space_group": "I-43d", "property": "Mössbauer parameters", "of": {"nucleus": "121Sb"}, "method": {"name": "r²SCAN", "program": "dft", "known_error": "In our tests its isomer shifts missed 16 measured ones by 0.5 mm/s on average, and its quadrupole couplings missed 83 measured ones of various elements, three of them Sb's, by 10% in the median."}, "notes": ["The parameters are for atoms at rest. Velocities are for the γ ray of 37.13 keV. The coupling is eQVzz, for the ground level's tabulated quadrupole moment Q of −543 mb (Stone, IAEA, INDC(NDS)-0833, 2021).", "The hyperfine field rests on the calculated magnetic order, leaves out its orbital and dipolar parts, and isn't given as a value. At Sb in Pd₂MnSb it was 15% too large (Phys. Rev. C 13, OSTI 7362589).", "The isomer shift is against InSb, from the density at the nucleus by a straight line that is fitted to the measured shifts of 16 sites. In our tests that line put InSb itself at +0.47 mm/s, and not at zero. How well it ranks similar crystals hasn't been tested.", "Spin–orbit coupling is left out, which can move the gradients at and beside Gd and Sb. In our tests it moved some heavy elements' by next to nothing, and Bi's in Bi₂Se₃ by over half.", "The gradients are those of the magnetic state, whose order, uneven filling of the orbitals or slight distortion can give a site a gradient or an asymmetry that the structure's symmetry forbids.", "The remaining notes are on the crystal's structure and ground state.", "r²SCAN can choose the wrong magnetic order, or give one to a crystal that really has none."], "caution": "The crystal's structure or ground state is in some doubt; see the notes after the results.", "values": {"sites": {"Sb": {"isomer_shift_mm_per_s": 1.17, "quadrupole_coupling_mm_per_s": 7.32, "Vzz_1e21_V_per_m2": -16.7, "asymmetry": 0.01, "Vzz_axis": "along ⟨111⟩", "contact_hyperfine_field_T": null}}}, "structure": {"cell": {"a": 9.616}, "sites": [["Gd", "12a", 0.375, 0, 0.25], ["Cu", "12b", 0.875, 0, 0.25], ["Sb", "16c", 0.0784, 0.0784, 0.0784]], "relaxed_in": "r²SCAN", "starting_structure": "a calculated one from the Materials Project"}, "ground_state": {"method": "r²SCAN", "program": "dft", "energy_above_hull_meV_per_atom": 0, "magnetic_order": "ferrimagnetic", "kind_of_order_is_decided_in_this_method": false}, "notes_on_the_results": {"notes": ["At Sb the calculation gives a contact hyperfine field of −4.4 T, counted as positive along the crystal's net spin moment.", "By Löwdin's projections, Sb's valence shell holds 1.58 s and 3.86 p electrons, of which the p orbital along the axis of Vzz holds 1.37 electrons, and the two across it 1.24 each on average. These counts move charge from anions to cations, so they compare only between sites with like neighbours, and to about 0.03 electron. In our tests an imbalance of under 0.2 electron followed the gradient poorly. In a few test crystals an s electron was worth about −19 mm/s of shift, and a p electron +1.", "The remaining notes are on the crystal's structure and ground state.", "The magnetic order is undecided, since the lowest states are too close to rank with confidence.", "The ground state's band edges weren't searched for again with spin–orbit coupling, so its gap with that may be too wide.", "In r²SCAN, a gap as narrow as this crystal's is often half the real one, or less."]}, "run_times": {"this_property": ["r²SCAN single point with electric field gradients (20 atoms, 108 k-points, spin-polarised): 1.9 min on 16 vCPUs (AMD EPYC).", "r²SCAN single point (20 atoms, 108 k-points, spin-polarised): 2.7 min on 16 vCPUs (AMD EPYC).", "Together these used 75 vCPU-minutes."]}}